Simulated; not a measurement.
{"formula": "SrCa3Mn2O8", "space_group": "P4mm", "property": "infrared spectrum", "method": {"name": "r²SCAN+U (U = 1.7 eV on Mn), from the harmonic vibrations at Γ and the Born charges, with those charges from Berry phases, and with the electronic permittivity in HSE06", "program": "dft", "known_error": "In our tests of r²SCAN on 200 measured infrared and Raman lines of 41 crystals, half of the frequencies were within 1.6% and nine in ten within 7%, soft ones worst, but no intensity was compared with a measurement; none of those tests was on a magnet."}, "notes": ["In our tests HSE06's electronic permittivity was 5% below the measured one in MnO, and 7 to 25% below PBEsol+U's in four oxides.", "By symmetry, the optical modes are 2B1, seen in Raman spectra alone; and 11A1 + 13E, seen in both Raman and infrared spectra.", "Only a few kinds of bond are examined in naming a mode's motion, so it may also stretch others.", "The magnetic order has less symmetry than the atoms, and the modes are averaged over its domains, so any splitting that it causes is left out.", "The lines are at their harmonic, transverse frequencies. Stability away from Γ wasn't calculated. Intensities are areas, averaged over directions and for a mole of the formula as it's written. A relative one has the largest as 100, and is null where symmetry forbids the line. Brackets give the direction of the field that is absorbed. Only the main shares of the kinetic energy are given.", "The remaining notes are on the crystal's structure and ground state.", "In our tests on oxides, the gap in r²SCAN with a U missed measured ones by 0.5 eV on average, and was about as often too wide as too narrow.", "r²SCAN+U can choose the wrong magnetic order, or give one to a crystal that really has none."], "caution": "Some of these results are doubtful; see the notes after them.", "structure": {"cell": {"a": 3.717, "c": 11.996}, "sites": [["Sr", "1a", 0, 0, 0], ["Ca", "1a", 0, 0, 0.2929], ["Ca", "1b", 0.5, 0.5, 0.4995], ["Ca", "1b", 0.5, 0.5, 0.786], ["Mn", "1a", 0, 0, 0.6413], ["Mn", "1b", 0.5, 0.5, 0.1516], ["O", "1a", 0, 0, 0.4817], ["O", "1a", 0, 0, 0.8003], ["O", "1b", 0.5, 0.5, 0.3108], ["O", "1b", 0.5, 0.5, 0.9857], ["O", "2c", 0.5, 0, 0.1535], ["O", "2c", 0.5, 0, 0.6422]], "relaxed_in": "r²SCAN+U (U = 1.7 eV on Mn)", "starting_structure": "a calculated one from the Materials Project"}, "values": {"infrared_active_lines": 24, "strongest_line_cm-1": 344, "its_intensity_km_per_mol": 3682, "total_intensity_km_per_mol": 19191, "highest_polar_longitudinal_frequency_cm-1": 836, "lines": [{"frequency_cm-1": 92, "symmetry": "E (⊥ c)", "relative_intensity": 0, "raman_active": true, "kinetic_energy": "O 29%, Mn 28%, Sr 24%"}, {"frequency_cm-1": 127, "symmetry": "E (⊥ c)", "relative_intensity": 0, "raman_active": true, "kinetic_energy": "Ca 87%"}, {"frequency_cm-1": 149, "symmetry": "E (⊥ c)", "relative_intensity": 6, "raman_active": true, "kinetic_energy": "Ca 74%, Sr 20%"}, {"frequency_cm-1": 157, "symmetry": "E (⊥ c)", "relative_intensity": 36, "raman_active": true, "kinetic_energy": "Ca 60%, O 30%"}, {"frequency_cm-1": 180, "symmetry": "A1 (∥ c)", "relative_intensity": 0, "raman_active": true, "kinetic_energy": "Mn 41%, O 33%"}, {"frequency_cm-1": 181, "symmetry": "E (⊥ c)", "relative_intensity": 14, "raman_active": true, "kinetic_energy": "O 37%, Sr 24%, Mn 20%"}, {"frequency_cm-1": 212, "symmetry": "A1 (∥ c)", "relative_intensity": 0, "raman_active": true, "kinetic_energy": "Sr 58%, Mn 19%"}, {"frequency_cm-1": 242, "symmetry": "A1 (∥ c)", "relative_intensity": 16, "raman_active": true, "kinetic_energy": "Ca 70%, Mn 16%"}, {"frequency_cm-1": 255, "symmetry": "E (⊥ c)", "relative_intensity": 0, "raman_active": true, "kinetic_energy": "O 94%"}, {"frequency_cm-1": 267, "symmetry": "A1 (∥ c)", "relative_intensity": 8, "raman_active": true, "kinetic_energy": "Ca 70%, O 17%"}, {"frequency_cm-1": 271, "symmetry": "E (⊥ c)", "relative_intensity": 0, "raman_active": true, "kinetic_energy": "O 93%"}, {"frequency_cm-1": 292, "symmetry": "B1", "relative_intensity": null, "raman_active": true, "kinetic_energy": "O 100%"}, {"frequency_cm-1": 294, "symmetry": "E (⊥ c)", "relative_intensity": 0, "raman_active": true, "kinetic_energy": "O 90%"}, {"frequency_cm-1": 301, "symmetry": "A1 (∥ c)", "relative_intensity": 0, "raman_active": true, "kinetic_energy": "Ca 94%"}, {"frequency_cm-1": 315, "symmetry": "E (⊥ c)", "relative_intensity": 0, "raman_active": true, "kinetic_energy": "O 99%"}, {"frequency_cm-1": 317, "symmetry": "B1", "relative_intensity": null, "raman_active": true, "kinetic_energy": "O 100%"}, {"frequency_cm-1": 344, "symmetry": "E (⊥ c)", "relative_intensity": 100, "raman_active": true, "kinetic_energy": "Mn 53%, O 45%"}, {"frequency_cm-1": 354, "symmetry": "E (⊥ c)", "relative_intensity": 57, "raman_active": true, "kinetic_energy": "O 55%, Mn 45%"}, {"frequency_cm-1": 389, "symmetry": "A1 (∥ c)", "relative_intensity": 62, "raman_active": true, "kinetic_energy": "Mn 50%, O 49%", "motion": "stretches Mn–O"}, {"frequency_cm-1": 446, "symmetry": "A1 (∥ c)", "relative_intensity": 0, "raman_active": true, "kinetic_energy": "O 85%"}, {"frequency_cm-1": 473, "symmetry": "A1 (∥ c)", "relative_intensity": 16, "raman_active": true, "kinetic_energy": "O 94%"}, {"frequency_cm-1": 577, "symmetry": "A1 (∥ c)", "relative_intensity": 19, "raman_active": true, "kinetic_energy": "O 95%", "motion": "stretches Mn–O"}, {"frequency_cm-1": 595, "symmetry": "E (⊥ c)", "relative_intensity": 92, "raman_active": true, "kinetic_energy": "O 96%", "motion": "stretches Mn–O"}, {"frequency_cm-1": 608, "symmetry": "E (⊥ c)", "relative_intensity": 89, "raman_active": true, "kinetic_energy": "O 95%", "motion": "stretches Mn–O"}, {"frequency_cm-1": 632, "symmetry": "A1 (∥ c)", "relative_intensity": 3, "raman_active": true, "kinetic_energy": "O 85%", "motion": "stretches Mn–O"}, {"frequency_cm-1": 662, "symmetry": "A1 (∥ c)", "relative_intensity": 0, "raman_active": true, "kinetic_energy": "O 87%", "motion": "stretches Mn–O"}]}, "ground_state": {"method": "r²SCAN+U", "program": "dft", "energy_above_hull_meV_per_atom": 14, "magnetic_order": "antiferromagnetic"}, "notes_on_the_results": {"notes": ["The second strongest line, at 595 cm⁻¹, is 92% as strong as the strongest, so a small error could make them change places.", "The Born charges, as means over directions and each element's atoms, are 2.50 for Sr, 2.48 for Ca, 5.63 for Mn and −2.65 for O. A line's dipole needn't follow from the mean Born charges, since their principal values run from 3.91 to 6.50 for Mn and from −5.91 to −1.17 for O."]}, "run_times": {"this_property": ["r²SCAN+U finite-difference Γ-point phonons with their ground state (28 atoms, 72 k-points, spin-polarised): 17 min on 16 vCPUs (AMD EPYC).", "r²SCAN+U single point with Berry-phase polarisation, 37 runs (28 atoms, 196 k-points, spin-polarised): 41 s to 1.9 min each on 16 vCPUs (AMD EPYC), summing to 41 min.", "HSE06 single point (28 atoms, 24 k-points, spin-polarised): 45 s on 16 vCPUs (AMD EPYC).", "HSE06 DFPT permittivity and Born charges with their ground state (28 atoms, 24 k-points, further k-points of its own for the field's response, spin-polarised): 11 min on 32 vCPUs (AMD EPYC).", "Together these used 22 vCPU-hours."]}}